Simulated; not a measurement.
{"formula": "K3PuNb2O9", "space_group": "P-3m1", "property": "band gap", "method": {"name": "HSE06, without phonons or spin–orbit coupling", "program": "dft", "known_error": "We have no test on such magnets, and in our tests on four magnetic dioxides of actinides HSE06 missed the measured gap by 0.3 eV on average."}, "notes": ["Whether the gap is direct is judged in the zone of the magnetic cell, which is twice as large as the crystal's primitive cell and folds its bands.", "Spin–orbit coupling, which is left out, splits a partly filled f shell, and may change this gap markedly.", "The remaining notes are on the crystal's structure and ground state.", "A partly filled 5f shell has several states in r²SCAN, and a calculation can end in one that is up to 0.1 eV per atom above the lowest, with another gap and another ranking of the magnetic orders.", "r²SCAN puts the filled 5f levels of plutonium too high and the empty ones too low, so the real gap may be much wider than r²SCAN's, as it was by 1.5 to 2 eV in our tests of three dioxides.", "r²SCAN can choose the wrong magnetic order, or give one to a crystal that really has none."], "caution": "The crystal's structure or ground state is in some doubt; see the notes after the results.", "structure": {"cell": {"a": 5.769, "c": 7.087}, "sites": [["K", "1a", 0, 0, 0], ["K", "2d", "1/3", "2/3", 0.3313], ["Pu", "1b", 0, 0, 0.5], ["Nb", "2d", "1/3", "2/3", 0.8412], ["O", "3e", 0.5, 0, 0], ["O", "6i", 0.1726, 0.8274, 0.6764]], "relaxed_in": "r²SCAN", "starting_structure": "a calculated one from the Alexandria database"}, "values": {"band_gap_eV": 2.65, "gap_type": "indirect, but nearly direct", "least_direct_gap_eV": 2.67, "band_gap_with_spin_orbit_eV": null}, "ground_state": {"method": "r²SCAN", "program": "dft", "energy_above_hull_meV_per_atom": 29, "band_gap_eV": 1.2, "band_gap_with_spin_orbit_eV": 1.23, "magnetic_order": "antiferromagnetic"}, "notes_on_the_results": {"notes": ["HSE06 with spin–orbit coupling isn't set up here for magnets. The change that the coupling makes in r²SCAN would leave a gap of 2.68 eV, but what it does to this partly filled shell there needn't hold in HSE06.", "The remaining notes are on the crystal's structure and ground state.", "The ground state's moments on plutonium are the spins alone, without the orbital moments that spin–orbit coupling brings. The real moments on plutonium, and their order, may be quite different, or they may vanish.", "A distortion to a lower symmetry shifts atoms by up to 0.01 Å, which is averaged out in the structure that is given."]}, "run_times": {"this_property": ["HSE06 single point with band energies, 2 runs (30 atoms, 18 k-points, bands at 7 k-points, spin-polarised): 52 to 93 min each on 16 vCPUs (Intel Xeon).", "PBEsol+U single point, 2 runs (30 atoms, 8 k-points, spin-polarised): 77 to 90 s each on 4 vCPUs (Intel Xeon).", "PBEsol+U search for the lowest filling of the orbitals (30 atoms, 8 k-points, spin-polarised, light settings): 3.5 min on 4 vCPUs (Intel Xeon).", "Together these used 39 vCPU-hours."]}}